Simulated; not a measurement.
{"formula": "Mn0.233Ga0.767Ni", "space_group": "Pm-3m", "property": "random alloy", "of": {"alloy": "Mn1-xGaxNi", "x": 0.767}, "method": {"name": "r²SCAN on a special quasirandom cell of 60 atoms, at 0 K and without the entropy of mixing", "program": "The DFT code, and icet 4.0 for the arrangement", "known_error": "We have no test on such alloys, and in our tests on eight alloys of two metals, the mixing energy missed the measured or fitted one by 17 meV per atom on average, and by 48 in Cu–Au."}, "notes": ["The cell's spins were started in the ferromagnetic order that was found for MnNi. No other start was tried, so a lower state may exist, and a real alloy's spins may be disordered. The mixing energy is taken from each end member's own lowest state, which for NiGa has no moments.", "In our tests on metals, r²SCAN made strong magnets' moments 14% too large on average, and gave moments to many that have no magnetic order, which can also shift a mixing energy.", "The distances are means over each shared site's 8 nearest atoms."], "values": {"mixing_energy_meV_per_atom": -12.9, "interaction_parameter_eV_per_shared_site": -0.144, "formation_energy_eV_per_atom": -0.358, "net_spin_moment_μB_per_atom": 0.55, "mean_sizes_of_spin_moments_in_atomic_spheres_μB": {"Mn": 3.75, "Ni": 0.23}, "density_g_per_cm3": 8.64, "volume_Å3_per_atom": 12.01, "volume_above_vegards_law_percent": -0.3, "mean_nearest_neighbour_distances_Å": {"Mn–Ni": 2.54, "Ga–Ni": 2.49}}, "structure": {"cell": {"a": 2.886}, "sites": [[{"Mn": 0.233, "Ga": 0.767}, "1a", 0, 0, 0], ["Ni", "1b", 0.5, 0.5, 0.5]], "relaxed_in": "r²SCAN", "starting_structure": "one between the relaxed MnNi and NiGa, both begun in the structure of MnNi, which is a calculated one from the Materials Project"}, "ground_state": {"method": "r²SCAN", "program": "dft", "energy_above_hull_meV_per_atom": 39}, "notes_on_the_results": {"notes": ["Among measured and predicted phases the hull is of NiGa (P6/mmm) and Ni2MnGa (I4/mmm), and lies 52 meV per atom below the end members in this structure, from which the mixing energy is taken.", "The mixing energy takes the end members on the cell's own k-points, and would be −12.4 meV per atom with them on their usual meshes. In our tests on small cells of metals, the k-points left errors of up to 4 meV per atom in the mixing energy.", "The structure is the supercell's average, in MnNi's symmetry, and the atoms lie up to 0.13 Å from its sites. A learned potential took the relaxation's first steps, and DFT finished it.", "The formation energy is relative to α-Ga, antiferromagnetic δ-Mn (lower in r²SCAN than its usual form) and ferromagnetic fcc Ni.", "The NiGa on the hull lies 41 meV per atom below a measured form, which is in space group Pm-3m (COD 1523760)."]}, "run_times": {"this_property": ["r²SCAN single point, 7 runs (spin-polarised): from 2 s (2 atoms, 500 k-points) to 26 s (8 atoms, 864 k-points, light settings) on 4 vCPUs, summing to 78 s.", "r²SCAN relaxation, 7 runs (spin-polarised): from 8 s (4 atoms, 768 k-points, 2 steps) to 39 s (4 atoms, 4,212 k-points, 5 steps) on 4 vCPUs, summing to 2.3 min.", "r²SCAN single point (2 atoms, 3,456 k-points, spin-polarised, light settings): 7 s on 4 vCPUs (Intel Xeon 6975P-C).", "r²SCAN single point with band energies, 3 runs (2 atoms, 8,788 k-points, spin-polarised): from 8 s (bands at 4 k-points) to 33 s (bands at 288 k-points) on 4 vCPUs, summing to 54 s.", "The learned potential PET-OMat, first guess at the structure, which DFT may not use (2 atoms): 7 s on 4 vCPUs (Intel Xeon).", "r²SCAN single point, 6 runs (2 atoms): from 5 s (3,456 k-points, light settings) to 51 s (4,320 k-points) on 4 vCPUs (Intel Xeon), summing to 80 s.", "r²SCAN single point, 2 runs (spin-polarised): 40 s (2 atoms, 4,320 k-points) and 11 min (60 atoms, 144 k-points) on 16 vCPUs (Intel Xeon).", "r²SCAN relaxation, 3 runs (2 atoms): from 7 s (13×13×13 k-mesh, 5 steps) to 9 s (8,192 k-points, 4 steps) on 4 vCPUs (Intel Xeon), summing to 25 s.", "r²SCAN relaxation (60 atoms, 60 k-points, spin-polarised, 5 steps): 7.7 min on 16 vCPUs (AMD EPYC).", "r²SCAN single point with band energies (2 atoms, 2,048 k-points, bands at 288 k-points): 5 s on 4 vCPUs (Intel Xeon).", "The learned potential PET-OMat, relaxations of the shaken end members, with the choice of their supercell (60 atoms): 18 s on 4 vCPUs (Intel Xeon).", "icet and the learned potential PET-OMat, search for a special quasirandom structure, and its relaxation to start DFT from (60 atoms): 27 s on 4 vCPUs (Intel Xeon).", "Together these used 5.8 vCPU-hours.", "Its runs, timed or not, include those on its pure end members."]}}